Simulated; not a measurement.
{"formula": "RhPd2Pt2", "space_group": "R-3m", "property": "plasma frequency and Fermi velocity", "method": {"name": "r²SCAN", "program": "The DFT code and BoltzTraP2 26.3.1", "known_error": "In our tests on 28 metals, its plasma frequencies missed the measured ones by 13% in the median and were mostly too high, most of all in the magnets Fe and FeSn, at 1.7 and 2.6 times the measured."}, "notes": ["BoltzTraP2 interpolated the bands from 786 irreducible k-points. The sums over the Fermi surface are at 300 K, without spin–orbit coupling. The plasma frequency is Drude's, unscreened. All electrons are taken to have one mean free path λ, which isn't calculated. Correlations that make electrons heavier are left out.", "These are the figures of the magnetic order that is given, and can change much with that order.", "The remaining notes are on the crystal's structure and ground state.", "The magnetic orders were compared without spin–orbit coupling, which is strong on Rh, and can change which is lowest.", "r²SCAN can give a metal moments that are too large, or that the real one lacks, and can choose the wrong order."], "structure": {"cell": {"a": 2.754, "c": 34.138}, "sites": [["Rh", "3a", 0, 0, 0], ["Pd", "6c", 0, 0, 0.1334], ["Pt", "6c", 0, 0, 0.3987]], "relaxed_in": "r²SCAN", "starting_structure": "a calculated one from the Alexandria database"}, "values": {"plasma_frequency_eV": 6.3, "rms_fermi_velocity_1e5_m_per_s": 3.9, "resistivity_times_mean_free_path_1e-16_ohm_m2": 6.08, "lowest_plasma_frequency_eV": 4.46, "highest_plasma_frequency_eV": 7.05, "resistivity_times_mean_free_path_along_best_axis_1e-16_ohm_m2": 4.85, "resistivity_times_mean_free_path_along_worst_axis_1e-16_ohm_m2": 12.4, "spin_polarisation_of_current_percent": -2}, "ground_state": {"method": "r²SCAN", "program": "dft", "energy_above_hull_meV_per_atom": 29, "magnetic_order": "ferromagnetic"}, "notes_on_the_results": {"notes": ["The plasma frequency is 7.05 eV in the ab plane and 4.46 along c, with a root mean square of 6.30.", "The resistivity times λ is 4.85 × 10⁻¹⁶ Ω m² in the ab plane and 12.4 along c, with a harmonic mean of 6.08.", "The mean plasma frequency is 4.40 eV for the majority spin and 4.51 eV for the minority spin, which add in squares. In these sums the two spins have 0.77 and 0.72 states per eV and atom, with root-mean-square velocities of 3.79 and 4.02 × 10⁵ m/s. With one relaxation time, the current's spin polarisation is 2%, in favour of the minority spin."]}, "run_times": {"this_property": ["r²SCAN single point with band energies, 6 runs (5 atoms, 1,568 k-points, spin-polarised): from 10 s (bands at 132 k-points) to 20 s (bands at 393 k-points) on 16 vCPUs (AMD EPYC), summing to 99 s.", "BoltzTraP2, band interpolation and Boltzmann transport, 3 runs (5 atoms): from 37 s (24 bands, 132 irreducible k-points) to 65 s (25 bands, 786 irreducible k-points) on 4 vCPUs (AMD EPYC), summing to 2.5 min.", "Together these used 36 vCPU-minutes."]}}